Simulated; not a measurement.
{"formula": "Zn3Mn3O8", "space_group": "C2/m", "property": "dielectric response", "method": {"name": "PBEsol+U (U = 3.9 eV on Mn) perturbation theory, at 0 K", "program": "dft", "known_error": "In our tests of PBEsol on magnetic insulators, nearly all with a U, the electronic permittivity was typically 17% above the measured one (17 crystals, whose mean errors ran from 5 to 40%), and the static one typically 15% off, mostly too high, and at worst by about 43% (19, many measured at room temperature)."}, "notes": ["The remaining notes are on the crystal's structure and ground state.", "In our tests on oxides, the gap in r²SCAN with a U missed measured ones by 0.5 eV on average, and was about as often too wide as too narrow.", "r²SCAN+U can choose the wrong magnetic order, or give one to a crystal that really has none."], "structure": {"cell": {"a": 10.11, "b": 5.973, "c": 6.009, "beta": 125.43}, "sites": [["Zn", "2a", 0, 0, 0], ["Zn", "4i", 0.3747, 0, 0.6008], ["Mn", "2c", 0, 0, 0.5], ["Mn", "4e", 0.25, 0.25, 0], ["O", "4i", 0.2311, 0, 0.718], ["O", "4i", 0.2462, 0, 0.1993], ["O", "8j", 0.0135, 0.2259, 0.7434]], "relaxed_in": "r²SCAN+U (U = 1.7 eV on Mn)", "starting_structure": "a guess, made by putting other elements into another crystal's structure, and relaxing or resizing it with learned potentials"}, "values": {"static_permittivity": null, "electronic_permittivity": null, "ionic_permittivity": null, "refractive_index": null, "principal_refractive_indices": null, "birefringence": null, "reflectance_below_the_gap": null, "electronic_polarisability_Å3_per_formula_unit": null, "static_permittivity_tensor": null, "electronic_permittivity_tensor": null, "born_charges_e": null, "infrared_active_frequencies_cm-1": null, "permittivity_that_each_adds": null, "other_optical_frequencies_cm-1": null, "highest_polar_longitudinal_frequency_cm-1": null}, "ground_state": {"method": "r²SCAN+U", "program": "dft", "energy_above_hull_meV_per_atom": 15, "magnetic_order": "ferromagnetic"}, "notes_on_the_results": {"notes": ["No permittivity is given. In r²SCAN+U the gap is under 0.3 eV, so the crystal was relaxed again in PBEsol+U, with a U of 3.9 eV on Mn. These results are for that crystal, and the structure that is given is the one from which it began. The new cell is 0.1% larger. In PBEsol+U the crystal has no gap, so it screens a steady field completely.", "The remaining notes are on the crystal's structure and ground state.", "The gap depends on the magnetic order: on the k-points of the final runs in r²SCAN+U, an order with opposed spins at +1.9 meV per Mn has a gap about 0.4 eV wider than the given order's."]}, "run_times": {"this_property": ["PBEsol+U single point, 12 runs (14 atoms, spin-polarised): from 10 s (45 k-points, light settings) to 35 s (4×4×4 k-mesh) on 4 vCPUs (Intel Xeon), summing to 4.1 min.", "PBEsol+U single point (14 atoms, 576 k-points, spin-polarised): 18 s on 16 vCPUs (Intel Xeon).", "PBEsol+U search for the lowest filling of the orbitals, 2 runs (14 atoms, 16 k-points, spin-polarised, light settings): 6 to 14 s each on 4 vCPUs (Intel Xeon).", "PBEsol+U relaxation (14 atoms, 288 k-points, spin-polarised, 6 steps): 29 s on 16 vCPUs (Intel Xeon).", "PBEsol+U single point with band energies, 4 runs (14 atoms, 576 k-points, spin-polarised): from 17 s (bands at 15 k-points) to 46 s (bands at 400 k-points) on 16 vCPUs (Intel Xeon), summing to 1.8 min.", "Together these used 58 vCPU-minutes."]}}